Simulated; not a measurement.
{"material": "amorphous Si₅₇P₂₇Ti₁₆ oxide", "family": "silicate glasses and oxynitrides", "design": {"base": "Si", "second": "P", "second_percent": 27, "third": "Ti", "third_percent": 16, "fourth": null, "fourth_percent": 0, "nitrogen": 0}, "nominal_atomic_percent": {"O": 68.1, "P": 8.61, "Si": 18.18, "Ti": 5.1}, "method": "The learned potential PET-MAD-S 1.6 cooled 6 melts of about 98 atoms (starting temperature 3900 to 4200 K) at 85 to 93 K/ps, with its pressure corrected to DFT's, to 45% of their starting temperature, and then to 300 K in a few ps. r²SCAN+rVV10 then relaxed each glass's atoms and volume at 0 K. Springs kept the hot anions from pairing. So fast a quench leaves more disorder than a real glass has, and the composition may really crystallise or unmix. VASP then calculated the cells in r²SCAN+rVV10 at one k-point, without spin. A cell counts as relaxed if no force is over 0.15 eV/Å. A learned potential proposes how the ions follow a strain or a field, and directions in which it slides are pinned. That can leave one cell's modulus a fifth too high. The moduli are Voigt's averages, an upper bound. Neighbours are counted within 1.32 times the cation's usual distance to its three nearest anions, and their means are over the cations. The mean bond length averages each kind of bond's median. The formation energy is from the elements' crystals and molecules, whose runs had their own cutoff and k-meshes, with no correction. The electrons' responses are plain r²SCAN's. The spectrum is of independent electrons on a finer mesh, with the empty bands raised by HSE06's shift. Tauc's line is fitted where α is 30,000 to 200,000 per cm, and no gap is given where it ends well below the cells' lowest transitions. The index is at 633 nm, from ε∞ in a finite field, with that spectrum's dispersion.", "check_against_measurements": {"summary": "Against measurements on dense films and bulk glasses of oxides and oxynitrides, this method's mean error, and its root-mean-square error in a change, were: density 1% low and 5% (45 cases); Young's modulus 18% low and 21% (29 cases); index 1% high and 3% (34 cases); dielectric constant κ 3% low and 37% (76 cases); Tauc gap 13% low and 23% (31 cases, and 1 with no value). Over amorphous materials of all sorts, they were 1% high and 2% for 50 bond lengths, and 1% high and 13% for 53 coordination numbers. No formation energy or thermal conductivity was compared.", "properties": {"density": {"bar": "met", "least_change_taken_as_resolved": "12%"}, "Young's modulus": {"bar": "missed, with an error in a change of 21% (23% among films), against a bar of 11% and 64% for predicting no change", "least_change_taken_as_resolved": "26%"}, "refractive index": {"bar": "missed, with an error in a change of 4.1% among films, against a bar of 3.5% and 19% for predicting no change", "least_change_taken_as_resolved": "7%"}, "dielectric constant κ": {"bar": "missed, with an error in a change of 37% (45% among films), against a bar of 15% and 90% for predicting no change", "least_change_taken_as_resolved": "45%"}, "Tauc gap": {"bar": "missed, with an error in a change of 23%, against a bar of 9% and 39% for predicting no change", "least_change_taken_as_resolved": "26%"}, "mean bond length": {"bar": "missed, with an error in a change of 2.7% among films, against a bar of 2% and 22% for predicting no change", "least_change_taken_as_resolved": "4%"}, "mean coordination number": {"bar": "missed, with an error in a change of 13% (15% among films), against a bar of 10% and 69% for predicting no change", "least_change_taken_as_resolved": "17%"}}}, "density_g_per_cm3": {"mean": 2.404, "standard_error": 0.045, "cells": 6}, "youngs_modulus_gpa": {"mean": 60.012, "standard_error": 2.755, "cells": 6}, "refractive_index": {"mean": 1.558, "standard_error": 0.009, "cells": 4}, "static_dielectric_constant": {"mean": 4.915, "standard_error": 0.111, "cells": 4}, "tauc_gap_ev": {"mean": 4.92, "standard_error": 0.251, "cells": 4}, "mean_coordination": {"mean": 4.176, "standard_error": 0.023, "cells": 6}, "mean_bond_length_angstrom": {"mean": 1.646, "standard_error": 0.003, "cells": 6}, "formation_energy_ev_per_atom": {"mean": -2.814, "standard_error": 0.008, "cells": 6}, "reuss_lower_bound_on_youngs_modulus_gpa": 52.249, "neighbours": {"O": {"P": {"number": 0.499, "median_distance_angstrom": 1.54}, "Si": {"number": 1.092, "median_distance_angstrom": 1.619}, "Ti": {"number": 0.367, "median_distance_angstrom": 1.872}}, "P": {"O": {"number": 4.0, "median_distance_angstrom": 1.54}}, "Si": {"O": {"number": 4.056, "median_distance_angstrom": 1.619}}, "Ti": {"O": {"number": 4.9, "median_distance_angstrom": 1.872}}}, "spectrum": {"note": "Near and below the gap it includes the defect states that so fast a quench leaves.", "photon_energy_ev": [3.9, 4.4, 4.9, 5.4, 5.9, 6.4, 6.9, 7.4, 7.9], "epsilon_2": [0.022, 0.019, 0.058, 0.204, 0.722, 1.055, 0.95, 0.966, 0.845]}, "notes_on_the_results": {"remarks": ["HSE06's highest filled and lowest empty levels at Γ, which may be a defect's, lie 4.65, 2.91, 4.46, 4.21 eV apart in the cells. It puts the six levels on each side of the gap 1.31 eV further apart, on average, than r²SCAN does.", "Tauc's line is fitted to the cells' mean r²SCAN spectrum of independent electrons, raised by that much, where α is 30,000 to 200,000 cm⁻¹. α first reaches 10,000 cm⁻¹ at 5.00 eV and 100,000 cm⁻¹ at 5.85 eV.", "The cells' own indices are 1.583, 1.549, 1.546, 1.554, and those cells' mean density is 2.362 g/cm³."]}, "run_times": ["melt and quench on the learned potential PET-MAD-S 1.6 (with VASP's single points, to correct its pressure), 6 runs (97 to 104 atoms): 4,003 to 10,750 s each on 4 vCPUs (AMD EPYC, Intel Xeon).", "r²SCAN+rVV10 relaxation in VASP, 6 runs (97 to 104 atoms): 229 to 1,303 s each on 16 vCPUs (AMD EPYC, Intel Xeon).", "r²SCAN response to a field in VASP, 4 runs (97 to 104 atoms): 1,793 to 2,028 s each on 16 vCPUs (AMD EPYC).", "r²SCAN+rVV10 force constants in VASP, 4 runs (97 to 104 atoms): 531 to 813 s each on 16 vCPUs (AMD EPYC, Intel Xeon).", "r²SCAN+rVV10 elastic constants in VASP, 6 runs (97 to 104 atoms): 764 to 2,145 s each on 16 vCPUs (AMD EPYC, Intel Xeon).", "HSE06 levels in VASP, 4 runs (97 to 104 atoms): 189 to 265 s each on 16 vCPUs (AMD EPYC).", "r²SCAN optical spectrum in VASP, 4 runs (97 to 104 atoms): 701 to 993 s each on 16 vCPUs (AMD EPYC).", "r²SCAN response to a field in VASP (again, by damped steps, as the Born charges had missed their sum rule), 3 runs (97 to 104 atoms): 1,329 to 1,448 s each on 16 vCPUs (Intel Xeon)."]}